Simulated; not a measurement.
{"formula": "Zn(OH)2", "space_group": "P2_12_12_1", "property": "refractive index and optical absorption", "method": {"name": "r²SCAN by independent particles, moved to HSE06's gap, without excitons, local fields, phonons or spin–orbit coupling", "program": "dft", "known_error": "In our tests on 54 crystals with direct gaps over 1.2 eV, it missed the refractive index measured below the gap by 3% on average, while Abbe numbers were about a quarter too high, and absorption near the edge was often only half the measured."}, "notes": ["The remaining notes are on the crystal's structure and ground state.", "The gap in r²SCAN is typically 20 to 30% too narrow, by our tests."], "values": {"refractive_index_at_long_wavelengths": 1.57, "electronic_permittivity": 2.46, "refractive_index_at_589_nm": 1.58, "refractive_index_at_589_nm_by_polarisation": {"along a": 1.58, "along b": 1.59, "along c": 1.58}, "birefringence_at_long_wavelengths": 0.004, "birefringence_at_589_nm": 0.002, "abbe_number": 48, "onset_of_direct_absorption_at_1_per_μm_eV": 5.03, "onset_above_band_gap_eV": 0.04, "onset_of_direct_absorption_at_10_per_μm_eV": 5.7, "direct_absorption_at_589_nm_per_μm": 0, "efficiency_of_an_ideal_solar_cell_0.5_μm_thick_by_direct_absorption_percent": 0.0}, "measured": ["Measured: refractive index 1.5705 (at 589 nm, least principal value).", "Measured: refractive index 1.578 (wülfingite, at 589 nm, middle principal value).", "Measured: refractive index 1.5777 (at 589 nm, middle principal value).", "Measured: refractive index 1.5796 (at 589 nm, greatest principal value).", "Measured: refractive index 1.58 (wülfingite, at 589 nm, greatest principal value)."], "structure": {"cell": {"a": 4.921, "b": 5.236, "c": 8.063}, "sites": [["Zn", "4a", 0.0617, 0.1561, 0.1268], ["O", "4a", 0.1349, 0.6107, 0.5821], ["O", "4a", 0.1872, 0.836, 0.2201], ["H", "4a", 0.143, 0.1376, 0.7827], ["H", "4a", 0.1953, 0.4366, 0.6086]], "relaxed_in": "r²SCAN", "starting_structure": "a calculated one from the Materials Project"}, "ground_state": {"method": "r²SCAN", "program": "dft", "energy_above_hull_meV_per_atom": 1, "magnetic_order": "none"}, "notes_on_the_results": {"notes": ["Every transition is moved up by 1.47 eV, which makes the least direct gap 4.99 eV, as in HSE06. That is also its band gap.", "The transition across r²SCAN's least direct gap, at Γ, is allowed: its Kane energy 2|p|²/m is 1.45 eV, as a mean over polarisations (0.00 along a, 0.00 along b and 4.4 along c).", "Some polarisation reaches 1 per μm at 4.99 eV, and at 5.15 eV all of them do, a spread of 0.16 eV. By axis, it is first reached at 5.14 eV along a, 5.15 eV along b and 4.99 eV along c.", "Up to 12 eV, the mean ε₂, smoothed, has a peak of 2.0 at 11.3 eV.", "The onsets share the error of HSE06's gap. In our tests on crystals other than halides to which it gave 4 to 6 eV, HSE06 missed 14 measured band gaps by 0.4 eV on average, nearly always too narrow, and 28 edges of absorption by as much, either way."]}, "run_times": {"this_property": ["HSE06 single point with band energies (20 atoms, 24 k-points, bands at 4 k-points): 18 s on 16 vCPUs (AMD EPYC).", "r²SCAN single point with independent-particle optics, 2 runs (20 atoms, 90 k-points): 23 s (1 k-point for the optics, 32 empty bands) and 5.0 min (51 empty bands) on 4 vCPUs (AMD EPYC).", "Together these used 27 vCPU-minutes."]}}